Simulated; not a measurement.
{"formula": "Ti2Pd2SnGe", "space_group": "Pm", "property": "orbital make-up of the electronic states", "method": {"name": "r²SCAN, with Löwdin's projections of the states", "program": "our DFT code", "known_error": "In our tests on 61 crystals, our DFT code and VASP agreed within 0.05 eV on a centre and 1 point on a share nine times in ten, but another choice of orbitals often changes a share by 10 to 60% of itself, and typically moves a centre by 0.1 eV, or by 0.3 for an early metal's d and 0.7 for a metal's p."}, "notes": ["Our DFT code projects the states on free atoms' orbitals, made orthogonal by Löwdin's method, and our own script averages over energy, so counts and shares are approximate.", "A shell's centre is the mean energy of the middle 80% of its filled states, over all its element's atoms, and its marks are the means around their 10% and 90% points. Its count includes its share of the bonds, so a formally empty shell has one too.", "Energies are from the valence-band top, and states are counted down to −12 eV, or −17 for Ti 3d, Sn 5s, Sn 5p, Ge 4s and Ge 4p. A shell may have gaps between its marks, so its centre is a mean and needn't be a level. Weight in a distant band can pull a mark far out, and the centre too.", "The shares of the highest filled and the lowest empty state are means over any states that are degenerate with them. Those within 0.3 eV can differ, since a flatter band nearby can outweigh that state.", "The rest of the states lies in shells that aren't named, such as most elements' outer s, or in no orbital, as between the atoms. Most metals' empty p shells aren't projected on, so their neighbours' counts and shares take in part of that weight.", "These states are calculated without spin–orbit coupling, which would split Sn 5p.", "The remaining notes are on the crystal's structure and ground state.", "In an intermetallic compound, boride, carbide or silicide of a transition metal, the gap in r²SCAN can be too wide as well as too narrow."], "values": {"filled_shells": {"Ti 3d": {"electrons_per_atom": 2.8, "centre_eV": -1.68, "lower_mark_eV": -4.9, "upper_mark_eV": -0.4}, "Pd 4d": {"electrons_per_atom": 9.1, "centre_eV": -4.14, "lower_mark_eV": -5.1, "upper_mark_eV": -2.9}, "Sn 5s": {"electrons_per_atom": 1.4, "centre_eV": -7.66, "lower_mark_eV": -8.8, "upper_mark_eV": -2.7}, "Sn 5p": {"electrons_per_atom": 3.1, "centre_eV": -2.6, "lower_mark_eV": -5.1, "upper_mark_eV": -0.7}, "Ge 4s": {"electrons_per_atom": 1.5, "centre_eV": -8.62, "lower_mark_eV": -9.7, "upper_mark_eV": -3.5}, "Ge 4p": {"electrons_per_atom": 3.2, "centre_eV": -2.67, "lower_mark_eV": -5.1, "upper_mark_eV": -0.7}}, "shares_within_0.3_eV_of_the_valence_band_top_percent": {"Ti 3d": 81, "Sn 5p": 8, "Ge 4p": 4, "Pd 4d": 2, "the rest": 5}, "shares_within_0.3_eV_of_the_conduction_band_bottom_percent": {"Ti 3d": 68, "Pd 4d": 15, "Ge 4p": 7, "Sn 5p": 7, "the rest": 3}, "shares_of_the_highest_filled_state_percent": {"Ti 3d": 90, "Sn 5p": 3, "Pd 4d": 1, "Ge 4p": 1, "the rest": 5}, "shares_of_the_lowest_empty_state_percent": {"Ti 3d": 64, "Pd 4d": 18, "Sn 5p": 8, "Ge 4p": 8, "the rest": 2}}, "structure": {"cell": {"a": 10.472, "b": 4.273, "c": 10.484, "beta": 109.5}, "sites": [["Ti", "1a", 0, 0, 0], ["Ti", "1a", 0.2423, 0, 0.7519], ["Ti", "1a", 0.4917, 0, 0.4865], ["Ti", "1a", 0.7481, 0, 0.2466], ["Ti", "1b", 0.1191, 0.5, 0.3636], ["Ti", "1b", 0.368, 0.5, 0.1218], ["Ti", "1b", 0.627, 0.5, 0.877], ["Ti", "1b", 0.8674, 0.5, 0.6207], ["Pd", "1a", 0.2411, 0, 0.9985], ["Pd", "1a", 0.4961, 0, 0.7466], ["Pd", "1a", 0.7373, 0, 0.4885], ["Pd", "1a", 0.9967, 0, 0.2406], ["Pd", "1b", 0.1187, 0.5, 0.6292], ["Pd", "1b", 0.3677, 0.5, 0.3621], ["Pd", "1b", 0.6287, 0.5, 0.1292], ["Pd", "1b", 0.8792, 0.5, 0.8793], ["Sn", "1a", 0.4962, 0, 0.9986], ["Sn", "1a", 0.7473, 0, 0.7461], ["Sn", "1a", 0.9949, 0, 0.495], ["Sn", "1b", 0.3686, 0.5, 0.6185], ["Ge", "1a", 0.2448, 0, 0.2452], ["Ge", "1b", 0.1217, 0.5, 0.8743], ["Ge", "1b", 0.6186, 0.5, 0.3699], ["Ge", "1b", 0.8725, 0.5, 0.1224]], "relaxed_in": "r²SCAN", "starting_structure": "a calculated one from the Open Quantum Materials Database"}, "ground_state": {"method": "r²SCAN", "program": "our DFT code", "energy_above_hull_meV_per_atom": 47, "magnetic_order": "none"}, "run_times": {"this_property": ["Our DFT code, r²SCAN single point with density of states (24 atoms, 63 k-points, 468-point k-mesh for the density of states): 4.1 min on 16 vCPUs (AMD EPYC)."]}}